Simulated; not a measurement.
{"formula": "Mn2GaSe4", "space_group": "Fd-3m", "property": "relaxed structure and formation energy", "method": {"name": "r²SCAN", "program": "dft", "known_error": "On magnetic metals in our tests, it missed measured formation enthalpies by 0.08 eV per atom and volumes by 2% on average. Its competing phases and elements may have used any of our builds. Put on one zero, their energies agreed within 0.13 meV per atom in nine of ten, but about one magnetic run in fifty ended in another state."}, "notes": ["A learned potential took the relaxation's first steps, and DFT finished it. No distortion of lower symmetry was looked for, except any that an order of spins or orbitals brings, so the crystal may be unstable against one.", "The hull is built from a list of measured and predicted phases of these elements, in the same method. Most of those were relaxed by a learned potential and then loosely by DFT, which in a few left the potential's cell as it was.", "In our tests the cohesive energies of 22 transition metals missed by 0.4 eV per atom on average, and a compound carries its elements' errors in proportion.", "The states at the Fermi level are averaged over about 0.1 eV.", "Our list of phases has no other structure of this formula, so none was compared.", "Without a U, r²SCAN can turn an insulating sulfide or selenide with moments into a metal, as r²SCAN did GaV₄S₈ in our tests, though most such metals had no gap in HSE06 either.", "r²SCAN can give a metal moments that are too large, or that the real one lacks, and can choose the wrong order."], "structure": {"origin_choice": 2, "cell": {"a": 10.759}, "sites": [["Mn", "16c", 0, 0, 0], ["Ga", "8b", 0.375, 0.375, 0.375], ["Se", "32e", 0.2439, 0.2439, 0.2439]], "relaxed_in": "r²SCAN", "before_relaxation": {"source": "a calculated one from the Alexandria database", "space_group": "Fd-3m", "origin_choice": 2, "cell": {"a": 10.792}, "sites": [["Mn", "16c", 0, 0, 0], ["Ga", "8b", 0.375, 0.375, 0.375], ["Se", "32e", 0.2419, 0.2419, 0.2419]]}}, "values": {"formation_energy_eV_per_atom": -0.772, "energy_above_hull_meV_per_atom": 35, "cohesive_energy_eV_per_atom": 3.54, "band_gap_eV": 0.0, "states_at_fermi_level_per_eV_per_atom": 0.29, "unenhanced_sommerfeld_coefficient_mJ_per_K2_per_mol_of_atoms": 0.69, "density_g_per_cm3": 5.29, "volume_Å3_per_atom": 22.24, "magnetic_order": "ferromagnetic", "kind_of_order_is_decided_in_this_method": true, "net_moment_μB_per_formula_unit": 8.96, "dimensions_of_bonding": 3, "is_polar": false, "nearest_neighbours_Å": {"Ga–Se": 2.44, "Mn–Se": 2.63}, "neighbours": {"Mn": "6 Se at 2.63 Å [MnSe₆ octahedron]", "Ga": "4 Se at 2.44 Å [GaSe₄ tetrahedron]", "Se": "1 Ga at 2.44 Å and 3 Mn at 2.63 Å"}, "shortest_distances_of_other_pairs_Å": {"Mn–Mn": 3.8}, "lowest_mixture_of_other_formulas": [{"formula": "MnGa2Se4", "space_group": "I-4", "share_of_atoms": 0.5, "formation_energy_eV_per_atom": -0.787, "structure_is_from": "the Materials Project"}, {"formula": "MnSe", "space_group": "F-43m", "share_of_atoms": 0.286, "formation_energy_eV_per_atom": -0.94, "structure_is_from": "the Materials Project"}, {"formula": "MnSe2", "space_group": "P-3m1", "share_of_atoms": 0.214, "formation_energy_eV_per_atom": -0.675, "structure_is_by_analogy": true}], "energy_above_that_mixture_meV_per_atom": 35}, "notes_on_the_results": {"notes": ["Through its 6 Se, Mn shares edges with 6 Mn, and corners with 6 Ga. Through its 4 Se, Ga shares corners with 12 Mn.", "The formation energy is relative to antiferromagnetic δ-Mn (lower in r²SCAN than its usual form), α-Ga and trigonal Se.", "The MnSe in the mixture lies 40 meV per atom below its usual form, which is in space group Fm-3m (COD 1541251).", "The MnSe₂ in the mixture lies 46 meV per atom below a measured form, which is in space group Pa-3 (COD 1010097).", "Its electrons could fill whole bands, but these overlap the next by at least 1.00 eV."]}, "run_times": {"relaxation_and_ground_state": ["The learned potential PET-OMat, first guess at the structure, which DFT may not use (14 atoms): 11 s on 4 vCPUs (AMD EPYC).", "r²SCAN single point, 3 runs (14 atoms, spin-polarised): from 9 s (3×3×3 k-mesh) to 15 s (6×6×6 k-mesh, light settings) on 4 vCPUs, summing to 36 s.", "r²SCAN single point, 6 runs (spin-polarised): from 7 s (14 atoms, 5×5×5 k-mesh, light settings) to 60 s (28 atoms, 196 k-points) on 16 vCPUs (AMD EPYC), summing to 2.5 min.", "r²SCAN relaxation, 2 runs (spin-polarised, 5 steps): 12 s (14 atoms, 5×5×5 k-mesh) and 54 s (28 atoms, 64 k-points) on 16 vCPUs (AMD EPYC).", "r²SCAN single point with band energies (14 atoms, 7×7×7 k-mesh, bands at 47 k-points, spin-polarised): 18 s on 16 vCPUs (AMD EPYC).", "Together these used 66 vCPU-minutes."]}}